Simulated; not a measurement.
{"formula": "Li12Mg3Si4", "space_group": "I-43d", "property": "band gap", "method": {"name": "HSE06, without phonons or spin–orbit coupling", "program": "dft", "known_error": "In our tests HSE06 closed several narrow gaps, of up to 0.3 eV, and an optical one of 0.75 eV. A zero can also be false where the real crystal has a lower symmetry."}, "structure": {"cell": {"a": 10.675}, "sites": [["Li", "48e", 0.0371, 0.3799, 0.1499], ["Mg", "12a", 0.375, 0, 0.25], ["Si", "16c", 0.2036, 0.2036, 0.2036]], "relaxed_in": "r²SCAN", "starting_structure": "a measured one from the Crystallography Open Database"}, "values": {"band_gap_eV": 0.0}, "ground_state": {"method": "r²SCAN", "program": "dft", "energy_above_hull_meV_per_atom": 18, "band_gap_eV": 0.0, "magnetic_order": "none"}, "run_times": {"this_property": ["HSE06 single point with band energies (38 atoms, 3×3×3 k-mesh, bands at 3 k-points): 72 s on 16 vCPUs (AMD EPYC)."]}}